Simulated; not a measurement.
{"formula": "Ca6TiO8", "space_group": "Fm-3m", "property": "elastic stiffness", "method": {"name": "r²SCAN, from the stresses under strains of about 1% with the atoms relaxed, at 0 K", "program": "dft", "known_error": "In our tests of r²SCAN on semiconductors and insulators without moments, the bulk modulus was typically 6% from the measured one (167 crystals), and the shear modulus 4%, mostly too high (57)."}, "notes": ["The constants are the independent ones, in Voigt's notation.", "The first three moduli are a polycrystal's, as Hill's means of Reuss's and Voigt's bounds, and they give the sound speeds and the Debye temperature. The hydrostatic bulk modulus is a single crystal's, in the limit of zero pressure. The minimum conductivity is Cahill's estimate of what vibrations alone would carry in the same solid fully disordered, at high temperature, and isn't the crystal's.", "An elastically stable crystal can still have unstable vibrations.", "The remaining notes are on the crystal's structure and ground state.", "In a wide-gap oxide of Ti, V, Nb, Ta, Mo or W, the gap in r²SCAN is typically 0 to 15% below the measured edge of absorption, by our tests."], "values": {"bulk_modulus_GPa": 115, "shear_modulus_GPa": 77.8, "young_modulus_GPa": 190, "poisson_ratio": 0.22, "elastically_stable": true, "elastic_constants_GPa": {"C11": 223, "C12": 61.5, "C44": 76.0}, "density_g_per_cm3": 3.31, "hydrostatic_bulk_modulus_GPa": 115, "bulk_modulus_bounds_GPa": [115, 115], "shear_modulus_bounds_GPa": [77.7, 77.8], "universal_anisotropy_index": 0.01, "bulk_over_shear_modulus": 1.48, "young_moduli_along_x_y_z_GPa": [196, 196, 196], "linear_compressibilities_along_x_y_z_per_TPa": [2.89, 2.89, 2.89], "longitudinal_sound_speed_km_per_s": 8.13, "transverse_sound_speed_km_per_s": 4.85, "mean_sound_speed_km_per_s": 5.36, "debye_temperature_K": 664, "minimum_lattice_thermal_conductivity_W_per_m_K": 1.7}, "structure": {"cell": {"a": 9.416}, "sites": [["Ca", "24d", 0, 0.25, 0.25], ["Ti", "4a", 0, 0, 0], ["O", "8c", 0.25, 0.25, 0.25], ["O", "24e", 0.2131, 0, 0]], "relaxed_in": "r²SCAN", "starting_structure": "a calculated one from the Alexandria database"}, "ground_state": {"method": "r²SCAN", "program": "dft", "energy_above_hull_meV_per_atom": 15, "magnetic_order": "none"}, "run_times": {"this_property": ["r²SCAN relaxation in a fixed cell for the elastic constants, 2 runs (15 atoms, 5×5×5 k-mesh, 3 steps): 7 to 9 s each on 16 vCPUs (AMD EPYC)."]}}